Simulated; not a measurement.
{"formula": "Ca2Rh4PdAs3", "space_group": "P-4m2", "property": "electric field gradients and quadrupole couplings", "method": {"name": "r²SCAN", "program": "dft", "known_error": "In our tests on 74 crystals, 83 quadrupole couplings of various elements lay typically 10% from the measured ones, and within 25% four times in five, though small ones can be far off."}, "notes": ["The gradients are for atoms at rest. Vzz is the tensor's principal value of largest size. A coupling is the size of eQVzz/h, for the isotope's tabulated quadrupole moment Q (Stone, IAEA, INDC(NDS)-0833, 2021). A site's number counts its element's sites in the structure's order."], "caution": "Some of these results are doubtful; see the notes after them.", "values": {"sites": {"Ca": {"Vzz_1e21_V_per_m2": -1.05, "asymmetry": 0.83, "isotope": "43Ca", "quadrupole_coupling_size_MHz": 1.03, "highest_NQR_line_MHz": 0.205}, "Rh1": {"Vzz_1e21_V_per_m2": null}, "Rh2": {"Vzz_1e21_V_per_m2": 1.22, "asymmetry": 0.0}, "Rh3": {"Vzz_1e21_V_per_m2": 1.26, "asymmetry": 0.05}, "Pd": {"Vzz_1e21_V_per_m2": null}, "As1": {"Vzz_1e21_V_per_m2": -2.08, "asymmetry": 0.0, "Vzz_axis": "along c", "isotope": "75As", "quadrupole_coupling_size_MHz": 15.7, "highest_NQR_line_MHz": 7.83}, "As2": {"Vzz_1e21_V_per_m2": -8.96, "asymmetry": 0.29, "Vzz_axis": "along c (towards a neighbouring Rh)", "isotope": "75As", "quadrupole_coupling_size_MHz": 67.4, "highest_NQR_line_MHz": 34.2}}}, "structure": {"cell": {"a": 4.155, "c": 10.306}, "sites": [["Ca", "2g", 0, 0.5, 0.2576], ["Rh", "1a", 0, 0, 0], ["Rh", "1b", 0.5, 0.5, 0], ["Rh", "2g", 0, 0.5, 0.6419], ["Pd", "1c", 0.5, 0.5, 0.5], ["As", "1d", 0, 0, 0.5], ["As", "2g", 0, 0.5, 0.8681]], "relaxed_in": "r²SCAN", "starting_structure": "a calculated one from the Alexandria database"}, "ground_state": {"method": "r²SCAN", "program": "dft", "energy_above_hull_meV_per_atom": 90, "magnetic_order": "none"}, "notes_on_the_results": {"notes": ["In 10²¹ V/m², Vzz comes out as −0.16 (asymmetry 0.00) at Rh1. That isn't given as a value, since it changes much with the k-points.", "In 10²¹ V/m², Vzz comes out as −0.51 (asymmetry 0.00) at Pd. That isn't given as a value, since it's what is left of large parts that cancel, on which our codes have disagreed.", "By Löwdin's projections, As1's p orbital along the axis of Vzz holds 1.22 electrons, and the two across it 1.20 each on average; As2's p orbital along the axis of Vzz holds 1.22 electrons, and the two across it 1.18 each on average. These counts move charge from anions to cations, so they compare only between sites with like neighbours, and to about 0.03 electron. In our tests an imbalance of under 0.2 electron followed the gradient poorly.", "At Ca, Rh2 and Rh3, a coarser mesh of k-points may change the gradient by up to a quarter, or by 0.04 × 10²¹ V/m² where it is small.", "Where the asymmetry is near 1, Vzz's sign and axis say little."]}, "run_times": {"this_property": ["r²SCAN single point with electric field gradients (10 atoms, 2,250 k-points): 28 s on 16 vCPUs (AMD EPYC).", "r²SCAN single point with electric field gradients (10 atoms, 1,024 k-points): 2.1 min on 4 vCPUs (Intel Xeon).", "r²SCAN single point (10 atoms, 486 k-points): 98 s on 4 vCPUs (Intel Xeon).", "Together these used 22 vCPU-minutes."]}}